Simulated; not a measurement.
{"formula": "Tl2Ni3F8", "space_group": "C2/m", "property": "relaxed structure and formation energy", "method": {"name": "r²SCAN+U (U = 2.4 eV on Ni)", "program": "our DFT code", "known_error": "On oxides and halides with a U in our tests, it missed measured formation enthalpies by 0.03 eV per atom and volumes by 1% on average. Its competing phases and elements may have used any of our builds. Put on one zero, their energies agreed within 0.13 meV per atom in nine of ten, but about one magnetic run in fifty ended in another state."}, "notes": ["A learned potential took the relaxation's first steps, and DFT finished it. No distortion of lower symmetry was looked for, except any that an order of spins or orbitals brings, so the crystal may be unstable against one.", "The values with spin–orbit coupling rest on a further run, with no atom moved and the spins started along c. All the others leave it out. In our tests on six compounds, our DFT code and VASP differed by 0.01 eV per atom on average in the coupling's effect on the formation energy.", "The hull is built from a list of measured and predicted phases of these elements, in the same method. Most of those were relaxed by a learned potential and then loosely by DFT, which in a few left the potential's cell as it was.", "The energies of the metals with a U, and of O₂, F₂ and Cl₂, each have a shift that is fitted to measured formation enthalpies.", "In our tests on fluorides of Cr and Co, the method favoured the metal's higher valence by about 0.2 eV per metal atom, which bears on the energy above the hull.", "A label such as Ni1 counts that element's sites, in the structure's order.", "The formation energy is relative to hcp Tl, Ni's fitted energy and F₂'s fitted energy.", "Our list of phases has no other structure of this formula, so none was compared.", "In our tests on five chlorides and bromides, the gap in r²SCAN with a U was up to 1.5 eV too narrow. We have tested no fluoride, whose gap may be several eV too narrow.", "With spin–orbit coupling a gap in r²SCAN+U is usually too narrow, so it needn't be nearer the real one than the gap without.", "r²SCAN+U can choose the wrong magnetic order, or give one to a crystal that really has none."], "caution": "Some of these results are doubtful; see the notes after them.", "values": {"formation_energy_eV_per_atom": -2.173, "energy_above_hull_meV_per_atom": 33, "band_gap_eV": 3.94, "gap_is_direct": false, "least_direct_gap_eV": 4.18, "density_g_per_cm3": 5.89, "volume_Å3_per_atom": 15.99, "magnetic_order": "ferromagnetic", "kind_of_order_is_decided_in_this_method": false, "net_moment_μB_per_formula_unit": 6.0, "formation_energy_with_spin_orbit_eV_per_atom": -2.144, "band_gap_with_spin_orbit_eV": 3.82, "dimensions_of_bonding": 2, "is_polar": false, "nearest_neighbours_Å": {"Ni–F": 1.99, "Tl–F": 2.55}, "neighbours": {"Tl": "4 F (3 at 2.55 and 1 at 2.99 Å) [TlF₄, with angles of 82, 84, 100 and 139°; 2 more F at 3.19 Å]", "Ni1": "6 F (4 at 1.99 and 2 at 2.05 Å) [NiF₆ octahedron, angles 81 to 99°]", "Ni2": "6 F (2 at 1.99, 2 at 2.00 and 2 at 2.07 Å) [NiF₆ octahedron, angles 81 to 98°]", "F1": "3 Ni (1 at 2.05 and 2 at 2.07 Å) and 1 Tl at 2.99 Å", "F2": "2 Ni at 2.00 Å (98° apart) and 1 Tl at 2.55 Å", "F3": "2 Ni at 1.99 Å (101° apart) and 1 Tl at 2.55 Å"}, "shortest_distances_of_other_pairs_Å": {"Ni–Ni": 3.02, "Tl–Tl": 3.86}, "lowest_mixture_of_other_formulas": [{"formula": "TlNiF3", "space_group": "Pm-3m", "share_of_atoms": 0.769, "formation_energy_eV_per_atom": -2.176, "structure_is_from": "the Materials Project"}, {"formula": "NiF2", "space_group": "P4_2/mnm", "share_of_atoms": 0.231, "formation_energy_eV_per_atom": -2.309, "structure_is_from": "the Materials Project"}], "energy_above_that_mixture_meV_per_atom": 33}, "structure": {"cell": {"a": 13.456, "b": 6.144, "c": 5.298, "beta": 108.39}, "sites": [["Tl", "4i", 0.2879, 0, 0.83], ["Ni", "2a", 0, 0, 0], ["Ni", "4h", 0, 0.2541, 0.5], ["F", "4i", 0.0815, 0, 0.3988], ["F", "4i", 0.4102, 0, 0.548], ["F", "8j", 0.0823, 0.2269, 0.8843]], "relaxed_in": "r²SCAN+U (U = 2.4 eV on Ni)", "before_relaxation": {"source": "a calculated one from the Alexandria database", "space_group": "C2/m", "cell": {"a": 13.473, "b": 6.257, "c": 5.384, "beta": 108.9}, "sites": [["Tl", "4i", 0.2869, 0, 0.8267], ["Ni", "2a", 0, 0, 0], ["Ni", "4h", 0, 0.2544, 0.5], ["F", "4i", 0.0822, 0, 0.4], ["F", "4i", 0.4091, 0, 0.5421], ["F", "8j", 0.0831, 0.2243, 0.8843]]}}, "notes_on_the_results": {"notes": ["Another state ties with parallel spins, which are shown by convention.", "The lowest orders that were compared lie within 1 meV per magnetic atom of each other, so in this method the crystal would order only below about 10 K, if at all, unless other pairs of spins couple more strongly.", "Through its 4 F, Tl shares corners with 9 Ni. Through its 6 F, each Ni shares edges with 4 Ni, and corners with 6 Tl.", "The strongest bonds, judged by their lengths, form layers, and the shortest contact between those is Tl–F at 2.99 Å.", "The relaxed crystal is itself among the listed phases, one from Alexandria.", "The magnetic order is undecided, since the lowest states are too close to rank with confidence.", "The gap depends on the order: in r²SCAN+U and on the same k-points, another state, with opposed spins and no net moment, has a gap that is 0.17 eV wider.", "Occupations of the d shells' natural orbitals, out of 1 for each spin, with U = 2.4 eV on Ni: Ni1, majority 1.00 × 5 and minority 1.00 × 3, 0.11, 0.10; Ni2, majority 1.00 × 5 and minority 1.00 × 3, 0.11, 0.10.", "The band gap is indirect, from the zone-boundary point k = (1, 0, −0.5) to a point near k = (0.14, 0.37, 0.47). Both edges of the gap belong to the minority spin. The least direct gap within one spin lies at a point near k = (0.87, 0.41, −0.52). Here k is in the reciprocal axes of the conventional cell."]}, "run_times": {"relaxation_and_ground_state": ["The learned potential PET-OMat, first guess at the structure, which DFT may not use (13 atoms): 13 s on 4 vCPUs (AMD EPYC).", "Our DFT code, r²SCAN+U single point, 13 runs: from 5 s (13 atoms, 48 k-points, spin-polarised, light settings) to 37 s (26 atoms, 24 k-points, spin-polarised, light settings) on 4 vCPUs, summing to 3.6 min.", "Our DFT code, r²SCAN+U single point, 5 runs (26 atoms, spin-polarised, light settings): from 7 s (16 k-points) to 11 s (24 k-points) on 16 vCPUs, summing to 43 s.", "Our DFT code, r²SCAN+U relaxation (13 atoms, 48 k-points, spin-polarised, 6 steps): 44 s on 4 vCPUs (Intel Xeon 6975P-C).", "Our DFT code, r²SCAN+U relaxation, 2 runs (spin-polarised, 2 steps): 19 s (13 atoms, 192 k-points) and 19 s (26 atoms, 96 k-points) on 16 vCPUs (AMD EPYC).", "Our DFT code, r²SCAN+U relaxation (13 atoms, 192 k-points, spin-polarised, 4 steps): 4 s on one H100 GPU.", "Our DFT code, r²SCAN+U single point with band energies, 2 runs (13 atoms, 192 k-points, spin-polarised): 3 s (bands at 30 k-points) and 3 s (bands at 91 k-points) on one H100 GPU.", "Our DFT code, r²SCAN+U single point with band energies, 2 runs (13 atoms, spin-polarised): 5 s (32 k-points, bands at 19 k-points) and 16 s (192 k-points, bands at 23 k-points) on 16 vCPUs (AMD EPYC).", "Our DFT code, r²SCAN+U+SOC single point with band energies (13 atoms, 32 k-points, bands at 19 k-points): 52 s on 4 vCPUs (Intel Xeon 6975P-C).", "Our DFT code, r²SCAN+U+SOC single point with band energies (13 atoms, 32 k-points, with a search for the band edges over many further k-points): 14 s on 16 vCPUs (AMD EPYC).", "Together these used 53 vCPU-minutes and 10 s of an H100."]}}